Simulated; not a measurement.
{"formula": "SrCuAs", "space_group": "P6_3/mmc", "property": "point defect", "of": {"defect": "La on Sr's site"}, "method": {"name": "HSE06 supercell at one k-point, with the atoms held where r²SCAN left them after a search in PBEsol, and corrected for its size", "program": "VASP 6.6.1, with our DFT code for the band gap and the permittivities, and pydefect 0.10.1 for the correction", "known_error": "Twenty donors' levels were 0.13 eV from measured ones on average, but the eight deeper than 0.1 eV were 0.3 off and the worst 1.2."}, "notes": ["Charges from +1 to −1 were calculated, in a supercell of 48 atoms whose images lie 11.2 Å apart. There, at one mean-value k-point, away from Γ, VASP relaxed eleven defect structures with PBEsol, and then, with r²SCAN, the best at each charge that the defect held. A relaxation stops, often at its first step in the second functional, once it is predicted to gain under 4 meV more in the first or 8 meV in the second, and that gain is counted. One that runs out of steps may have up to 50 meV left. The size correction (after Kumagai and Oba) uses a static permittivity of 16.5 to 19.2 by axis.", "Only the nearest neighbours are listed, so longer bonds may be left out."], "caution": "Some of these results are doubtful; see the notes after them.", "structure": {"cell": {"a": 4.248, "c": 8.566}, "sites": [["Sr", "2a", 0, 0, 0], ["Cu", "2c", "1/3", "2/3", 0.25], ["As", "2d", "1/3", "2/3", 0.75]], "relaxed_in": "r²SCAN", "starting_structure": "a calculated one from the Materials Project"}, "values": {"host_band_gap_eV": 0.54}, "ground_state": {"method": "r²SCAN", "program": "our DFT code", "energy_above_hull_meV_per_atom": 0, "magnetic_order": "none"}, "notes_on_the_results": {"notes": ["VASP then ran HSE06 on three of the defect's structures and on the perfect cell, with the atoms held. Those are the states that were stable in r²SCAN or might become so, with any other spin that lay lowest in PBEsol but that neither of the two could hold, and the hybrid hasn't tested any other charge. The valence-band top is the perfect cell's highest level, moved by r²SCAN's step from its k-point to the true top, and the gap of 0.5 eV is HSE06's by our DFT code.", "The study in r²SCAN has these doubts. At a charge of 0 the electron settles on La, whose empty 4f levels r²SCAN puts too low, so that charge's energy and levels aren't settled. The hybrid ran only on its structures, so a level beside a charge of 0 isn't settled here either.", "A carrier is widely spread in the hybrid. In so small a cell its exchange with itself and the size correction then make its level too deep, so that isn't settled.", "As the Fermi level rises through the gap, the defect's charge seems to go from +1 to 0. (+1/0) isn't settled, and came out 0.36 eV above the valence-band top and 0.17 eV below the conduction-band bottom. No negative state was found to be stable in the gap (though the crossing (0/−1) lies only 0.02 eV inside the conduction band).", "Counting from the valence-band top, the study from r²SCAN's energies, in the same gap, has (+1/0) at 0.43 eV. Not all of that study's levels are settled.", "At a charge of +1, it has 6 As at 3.19 Å, 6 Cu at 3.22 Å and 8 Sr at 4.28 Å, where Sr had 6 Cu at 3.26 Å, 6 As at 3.26 Å and 8 Sr at 4.25 to 4.28 Å. At a charge of 0, with one unpaired electron and 35% of the atoms' spin on one La, it has 6 Cu at 3.22 to 3.24 Å, 6 As at 3.23 Å and 8 Sr at 4.24 to 4.29 Å, where Sr had 6 Cu at 3.26 Å, 6 As at 3.26 Å and 8 Sr at 4.25 to 4.28 Å.", "At a charge of 0 a carrier has a wide orbital, which in so small a cell gains up to 0.12 eV too much by exchange with itself, so it may be bound that much less.", "Where La has a partly filled d or f shell, its levels are less sure, since its structures and spins come from semilocal functionals, and a hybrid too can misplace such a shell. At a charge of −1 the extra electrons spread widely from each of the search's usual starting structures that settled in PBEsol, whose conduction band lies too low. So four distorted starting structures were relaxed again at a k-point where that band lies 0.17 eV higher. None gave a settled structure with those electrons localised in the gap. A DX centre isn't ruled out.", "The remaining notes are on the crystal's structure and ground state.", "In r²SCAN, a gap as narrow as this crystal's is often half the real one, or less."]}, "run_times": {"this_property": ["Our DFT code, r²SCAN single point (6 atoms, 81 k-points): 6 s on 4 vCPUs (AMD EPYC).", "Our DFT code, HSE06 single point with band energies, 2 runs (6 atoms, 196 k-points): 44 s (bands at 3 k-points) and 57 s (bands at 1 k-point) on 16 vCPUs (AMD EPYC).", "Our DFT code, r²SCAN single point with band energies (6 atoms, 196 k-points, bands at 4 k-points): 8 s on 4 vCPUs (AMD EPYC).", "Our DFT code, r²SCAN DFPT Γ-point phonons, permittivity and Born charges with their ground state (6 atoms, 405 k-points, further k-points of its own for the field's response): 66 s on 16 vCPUs (AMD EPYC).", "pydefect, finite-size charge corrections, 14 runs: 2 to 3 s each on 4 vCPUs, summing to 30 s.", "Its runs, timed or not, include those on the perfect crystal, and the semilocal search for the defect's structures."]}}